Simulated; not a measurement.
{"formula": "BaPd2S4", "space_group": "P2_1/m", "property": "band gap under pressure", "method": {"name": "r²SCAN, from cells of slightly less and more volume with the shape and atoms relaxed, at 0 K", "program": "dft", "known_error": "In our tests of r²SCAN on nine mostly stiff crystals without moments, the gap's dE/d ln V was on average 1.0 eV from the measured one and its dE/dP 7 meV per GPa, though a soft crystal's error per GPa can be many times that."}, "caution": "Some of these results are doubtful; see the notes after them.", "structure": {"cell": {"a": 6.753, "b": 6.82, "c": 7.269, "beta": 110.05}, "sites": [["Ba", "2e", 0.285, 0.25, 0.4945], ["Pd", "2a", 0, 0, 0], ["Pd", "2e", 0.517, 0.25, 0.0109], ["S", "2e", 0.0263, 0.25, 0.7876], ["S", "2e", 0.7964, 0.25, 0.5094], ["S", "4f", 0.3675, 0.0046, 0.1443]], "relaxed_in": "r²SCAN", "starting_structure": "a calculated one from the Materials Project"}, "values": {"gap_slope_with_pressure_meV_per_GPa": -9.6, "gap_slope_with_log_volume_eV": 0.48, "least_direct_gap_slope_with_log_volume_eV": 0.25, "hydrostatic_bulk_modulus_GPa": 50.5}, "ground_state": {"method": "r²SCAN", "program": "dft", "energy_above_hull_meV_per_atom": 0, "band_gap_eV": 1.07, "magnetic_order": "none"}, "notes_on_the_results": {"notes": ["With 2% less and more volume (steps of 0.02 in ln V), and the shape and atoms relaxed, the pressure changes by +1.06 and −0.96 GPa, which is a bulk modulus of 50.5 GPa. Each 1% of volume changes a by 0.23%, b by 0.29% and c by 0.37%, and the angles too.", "The r²SCAN gap changes by −9 meV when squeezed and by +10 meV when stretched, so dE/d ln V is 0.48 eV and dE/dP is −9.6 meV per GPa.", "The least direct gap changes by −6 meV when squeezed and by +4 meV when stretched, so its dE/d ln V is 0.25 eV and its dE/dP is −4.9 meV per GPa.", "A slope of under 1 eV in the volume is within the method's error, so even its sign is unsure.", "The remaining notes are on the crystal's structure and ground state.", "At its size, the gap in r²SCAN is typically 20 to 40% too narrow, by our tests, and can be under half the real one."]}, "run_times": {"this_property": ["r²SCAN relaxation in a fixed cell, 7 runs (14 atoms, 120 k-points): from 7 s (1 step) to 24 s (5 steps) on 16 vCPUs (AMD EPYC), summing to 1.9 min.", "r²SCAN single point with band energies, 3 runs (14 atoms, 36 k-points, bands at 63 k-points): 7 to 11 s each on 16 vCPUs (AMD EPYC), summing to 26 s.", "Together these used 37 vCPU-minutes."]}}